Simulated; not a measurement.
{"formula": "RbAsF6", "space_group": "R-3m", "property": "refractive index and optical absorption", "method": {"name": "r²SCAN by independent particles, moved to HSE06's gap, without excitons, local fields, phonons or spin–orbit coupling", "program": "dft", "known_error": "In our tests on 54 crystals with direct gaps over 1.2 eV, it missed the refractive index measured below the gap by 3% on average, while Abbe numbers were about a quarter too high, and absorption near the edge was often only half the measured."}, "notes": ["The onsets rest on HSE06's gap, which is too narrow in such halides, and leave out excitons, which lower a real edge and so take back part of that error. In our tests on five, that gap lay from 1.5 eV under the measured edge of absorption to 0.3 above it.", "The remaining notes are on the crystal's structure and ground state.", "The gap of a halide in r²SCAN is typically 25 to 35% too narrow, by our tests."], "caution": "The crystal's structure or ground state is in some doubt; see the notes after the results.", "structure": {"cell": {"a": 5.432, "c": 14.852}, "sites": [["Rb", "3a", 0, 0, 0], ["As", "3b", 0, 0, 0.5], ["F", "18h", 0.1509, 0.8491, 0.4322]], "relaxed_in": "r²SCAN", "starting_structure": "a calculated one from the Alexandria database"}, "values": {"refractive_index_at_long_wavelengths": 1.4, "electronic_permittivity": 1.95, "refractive_index_at_589_nm": 1.4, "birefringence_at_long_wavelengths": 0.0, "birefringence_at_589_nm": 0.0, "abbe_number": 110, "onset_of_direct_absorption_at_1_per_μm_eV": 8.89, "onset_above_band_gap_eV": 0.71, "onset_of_direct_absorption_at_10_per_μm_eV": 9.16, "direct_absorption_at_589_nm_per_μm": 0, "efficiency_of_an_ideal_solar_cell_0.5_μm_thick_by_direct_absorption_percent": 0.0}, "ground_state": {"method": "r²SCAN", "program": "dft", "energy_above_hull_meV_per_atom": 14, "magnetic_order": "none"}, "notes_on_the_results": {"notes": ["Every transition is moved up by 1.59 eV, which makes the least direct gap 8.28 eV, as in HSE06. The band gap in HSE06 is 8.18 eV, and without phonons nothing is absorbed between the two.", "The transition across r²SCAN's least direct gap, at Γ, is forbidden or nearly so: its Kane energy 2|p|²/m is under 0.01 eV. The first transition at that point whose mean Kane energy is 1 eV or more lies 0.61 eV higher.", "Direct absorption that is under 1 per μm, but can still matter in a thick piece, begins at the least direct gap of 8.28 eV.", "The polarisations' onsets lie close together: their spread, from where one reaches 1 per μm to where all do, is 0.07 eV.", "Up to 15 eV, the mean ε₂, smoothed by 0.1 eV, has peaks of 1.5 at 10.0 eV and 3.3 at 13.5 eV.", "The remaining notes are on the crystal's structure and ground state.", "The crystal lies 14 meV per atom above another structure of this formula, one from the Materials Project in space group R-3."]}, "run_times": {"this_property": ["HSE06 single point with band energies (8 atoms, 50 k-points, bands at 2 k-points): 12 s on 16 vCPUs (Intel Xeon).", "r²SCAN single point with independent-particle optics (8 atoms, 5×5×5 k-mesh, 64 bands, k·p interpolation between the k-points): 32 s on 4 vCPUs (Intel Xeon).", "r²SCAN single point with independent-particle optics (8 atoms, 5×5×5 k-mesh, 1 k-point for the optics, 20 empty bands): 7 s on 4 vCPUs (Intel Xeon).", "Together these used 5.8 vCPU-minutes."]}}